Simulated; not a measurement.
{"formula": "BaSrSiO4", "space_group": "P2_1/m", "property": "refractive index and optical absorption", "method": {"name": "r²SCAN by independent particles, moved to HSE06's gap, without excitons, local fields, phonons or spin–orbit coupling", "program": "dft", "known_error": "In our tests on 54 crystals with direct gaps over 1.2 eV, it missed the refractive index measured below the gap by 3% on average, while Abbe numbers were about a quarter too high, and absorption near the edge was often only half the measured."}, "notes": ["The onsets share the error of HSE06's gap. In our tests on 19 crystals other than halides to which it gave over 6 eV, HSE06 missed the measured gap, mostly an edge of absorption, by 0.65 eV on average, and was usually too narrow.", "The remaining notes are on the crystal's structure and ground state.", "The gap in r²SCAN is typically 20 to 30% too narrow, by our tests."], "caution": "The crystal's structure or ground state is in some doubt; see the notes after the results.", "values": {"refractive_index_at_long_wavelengths": 1.73, "electronic_permittivity": 2.98, "refractive_index_at_589_nm": 1.75, "refractive_index_at_589_nm_by_polarisation": {"along b": 1.73, "at 37° from a": 1.74, "at 17° from c": 1.76}, "birefringence_at_long_wavelengths": 0.029, "birefringence_at_589_nm": 0.03, "abbe_number": 56, "onset_of_direct_absorption_at_1_per_μm_eV": 6.62, "onset_above_band_gap_eV": 0.3, "onset_of_direct_absorption_at_10_per_μm_eV": 7.25, "direct_absorption_at_589_nm_per_μm": 0, "efficiency_of_an_ideal_solar_cell_0.5_μm_thick_by_direct_absorption_percent": 0.0}, "structure": {"cell": {"a": 5.589, "b": 5.797, "c": 7.3, "beta": 109.53}, "sites": [["Ba", "2e", 0.1864, 0.25, 0.4212], ["Sr", "2e", 0.3058, 0.25, 0.974], ["Si", "2e", 0.7273, 0.25, 0.8012], ["O", "2e", 0.8802, 0.25, 0.0357], ["O", "2e", 0.9228, 0.25, 0.6768], ["O", "4f", 0.4606, 0.5249, 0.2514]], "relaxed_in": "r²SCAN", "starting_structure": "a calculated one, made by putting other elements into a structure from the Materials Project or the Crystallography Open Database and relaxing it with the learned potential PET-OMat"}, "ground_state": {"method": "r²SCAN", "program": "dft", "energy_above_hull_meV_per_atom": 67, "magnetic_order": "none"}, "notes_on_the_results": {"notes": ["Every transition is moved up by 0.94 eV, which makes the least direct gap 6.32 eV, as in HSE06. That is also its band gap.", "The transition across r²SCAN's least direct gap, at Γ, is weak: its Kane energy 2|p|²/m is 0.78 eV, as a mean over polarisations. The first transition at that point whose mean Kane energy is 1 eV or more lies 0.86 eV higher.", "Some polarisation reaches 1 per μm at 6.36 eV, and at 6.90 eV all of them do, a spread of 0.54 eV. The first polarisation lies along b and the last at 21° from c, 90° apart.", "Up to 13 eV, the mean ε₂, smoothed by 0.1 eV, has a peak of 3.8 at 9.2 eV.", "The remaining notes are on the crystal's structure and ground state.", "The crystal lies 67 meV per atom above another structure of this formula, one built by analogy with a form of SrPbSiO₄, in space group P2_12_12_1."]}, "run_times": {"this_property": ["HSE06 single point with band energies (14 atoms, 24 k-points, bands at 5 k-points): 17 s on 16 vCPUs (AMD EPYC).", "r²SCAN single point with independent-particle optics (14 atoms, 72 k-points, 36-point k-mesh for the optics, 115 bands, k·p interpolation between the k-points): 43 s on 4 vCPUs (AMD EPYC).", "r²SCAN single point with independent-particle optics (14 atoms, 72 k-points, 1 k-point for the optics, 49 empty bands): 18 s on 4 vCPUs (AMD EPYC).", "Together these used 8.6 vCPU-minutes."]}}